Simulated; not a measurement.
{"formula": "Cs2NaInF6", "space_group": "Fm-3m", "property": "Bader charges", "method": {"name": "r²SCAN, with Bader's analysis of the density", "program": "our DFT code", "known_error": "In our tests on over 100 crystals, our DFT code's and VASP's mean charges of an element differed by 0.01 e in the median, and by about 0.3 e at most, in perchlorates, where our DFT code's match a calculation with all the electrons."}, "notes": ["A Bader charge is not an oxidation state: in a salt it's usually smaller, and in an alloy it also counts how the atoms share the space.", "Our own script averages the atoms' charges, and gives any maximum of the density on a bond between two like atoms of a non-metal or metalloid to those atoms.", "The remaining notes are on the crystal's structure and ground state.", "The gap of a halide in r²SCAN is typically 25 to 35% too narrow, by our tests."], "values": {"mean_charges_e": {"Cs": 0.92, "Na": 0.91, "In": 2.16, "F": -0.82}, "mean_basin_volumes_Å3": {"Cs": 31.6, "Na": 8.4, "In": 11.0, "F": 15.5}}, "structure": {"cell": {"a": 8.885}, "sites": [["Cs", "8c", 0.25, 0.25, 0.25], ["Na", "4a", 0, 0, 0], ["In", "4b", 0.5, 0.5, 0.5], ["F", "24e", 0.2644, 0, 0]], "relaxed_in": "r²SCAN", "starting_structure": "a measured one from the Crystallography Open Database"}, "ground_state": {"method": "r²SCAN", "program": "our DFT code", "energy_above_hull_meV_per_atom": 0, "magnetic_order": "none"}, "run_times": {"this_property": ["Our DFT code, r²SCAN single point with Bader charges (10 atoms, 6×6×6 k-mesh): 6 s on 4 vCPUs (AMD EPYC)."]}}